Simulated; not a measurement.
{"formula": "Zr6PdPt", "space_group": "I4/mmm", "property": "optical response and colour of a metal", "method": {"name": "r²SCAN", "program": "dft", "known_error": "In our tests on 21 metals, its reflectance near 633 nm missed the measured one by 4 percentage points in the median, but by 19 to 28 in copper, TiN and AuAl₂, and in an earlier test by 38 in VN."}, "notes": ["The spectrum is that of independent particles, without local fields or spin–orbit coupling. The free electrons' damping isn't calculated, but taken as 0.1 eV. The transitions between bands are smeared by 0.1 eV, and their lifetimes, which would smooth peaks and dips, are left out.", "A reflectance is a flat surface's at normal incidence, and the colour is that of its mirror reflection in daylight. They and ε are means over polarisations. The film is free-standing and has that mean ε, and the sunlight is AM1.5G. The sphere is far smaller than the wavelength, and a value for a range is a mean over photon energy.", "The lowest plasmon is taken as the first energy at which ε₁ rises through zero with an ε₂ under 2, or under 5 if that zero is sharp. The strongest peak of energy loss can lie far higher. Over 8 eV ε₁ often grazes zero, so the plasmon can be many eV wide, and another zero could have counted. Its energy hasn't been tested against measurement."], "structure": {"cell": {"a": 4.712, "c": 14.899}, "sites": [["Zr", "4e", 0, 0, 0.2502], ["Zr", "8g", 0, 0.5, 0.1122], ["Pd", "2a", 0, 0, 0], ["Pt", "2b", 0, 0, 0.5]], "relaxed_in": "r²SCAN", "starting_structure": "a calculated one from the Alexandria database"}, "values": {"unscreened_plasma_energy_of_free_electrons_eV": 3.61, "least_unscreened_plasma_energy_over_polarisations_eV": 3.14, "polarisation_of_plasmon_and_onset": "across c", "lowest_plasmon_eV": 15.79, "interband_onset_eV": null, "reflectance_percent": {"450 nm": 55, "550 nm": 63, "633 nm": 66, "650 nm": 67}, "permittivity_at_633_nm": {"ε1": -12, "ε2": 24}, "interband_ε2": {"0.5 eV": 91, "0.75 eV": 70, "1 eV": 46, "1.25 eV": 38, "1.5 eV": 39, "2 eV": 23, "3 eV": 13, "5 eV": 10}, "plasmonic_quality_−ε1/ε2_at_633_nm": 0.49, "colour_CIELAB": {"L*": 83, "a*": 0, "b*": 7, "C*": 7}, "sunlight_absorbed_by_an_opaque_piece_percent": 35, "daylight_through_a_10_nm_film_percent": 22, "width_of_hyperbolic_range_eV": 0.0, "absorption_of_a_small_sphere_in_water_um2_per_um3": {"400 to 700 nm": 16, "700 to 1350 nm": 3.6}, "mean_interband_ε2_from_800_to_2500_nm": 54}, "ground_state": {"method": "r²SCAN", "program": "dft", "energy_above_hull_meV_per_atom": 35, "magnetic_order": "none"}, "notes_on_the_results": {"notes": ["The free electrons' plasma energy is 3.61 eV (3.8 across c and 3.1 along c). The plasmon is given for light polarised across c, where the crystal conducts best. That polarisation's ε₁ first rises through zero at 4.23 eV, but with an ε₂ of 9.4 that is too damped to count as a plasmon. The lowest zero that is sharp, or has little loss, is the plasmon at 15.79 eV.", "Up to 8 eV, the mean ε₂ of the transitions between bands has a local peak of 13 at 4.7 eV. For light polarised across c, the ε₂ of the transitions between bands is already over 1 at 0.3 eV, the lowest energy that is looked at, so no onset is given. A clear window, in which it stays under 1 just above the plasmon, is looked for only where the plasmon lies under 5 eV.", "At 633 nm, by axis, ε is −15 + 27i across c and −5.7 + 18i along c. Depending on the polarisation, it reflects 70% across c and 59% along c, a contrast of 11 points.", "The absorption of a small sphere of it in water has no strong, clear peak between 0.5 and 5 eV, but rises to 51 μm² per μm³ by 5 eV. The sphere's plasmon needs ε₁ near −3.5 and a small ε₂.", "From 3.85 eV to 4.22 eV, ε₁ is negative for one polarisation and positive for another, and that is the widest of several such stretches. But to count as hyperbolic it has to be larger in size than ε₂ in both, and no such range is 0.05 eV wide. Within that stretch it comes nearest at 4.08 eV, where ε is −0.96 + 9.9i across c and 1.7 + 11i along c."]}, "run_times": {"this_property": ["r²SCAN single point with independent-particle optics (8 atoms, 400 k-points, 200-point k-mesh for the optics, 143 bands, k·p interpolation between the k-points): 80 s on 4 vCPUs (AMD EPYC)."]}}